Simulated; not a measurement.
{"formula": "HgCd2Te3", "space_group": "Cmc2_1", "property": "point defect", "of": {"defect": "Te vacancy", "site": ["Te", "4a", 0, 0.167, 0.374]}, "method": {"name": "HSE06 supercell at one k-point, with the atoms held where r²SCAN+rVV10 left them after a search in PBEsol, and corrected for its size", "program": "VASP 6.6.1, with our DFT code for the band gap and the permittivities, and pydefect 0.10.1 for the correction", "known_error": "Seven anion vacancies' levels were 0.5 eV from measured ones on average."}, "notes": ["Charges from +2 to −4 were calculated, in a supercell of 48 atoms whose images lie 11.0 Å apart. There, at one mean-value k-point, away from Γ, VASP relaxed 21 defect structures with PBEsol, and then, with r²SCAN+rVV10, the best at each charge that the defect held. A relaxation stops, often at its first step in the second functional, once it is predicted to gain under 4 meV more in the first or 8 meV in the second, and that gain is counted. One that runs out of steps may have up to 50 meV left. The size correction (after Kumagai and Oba) uses a static permittivity of 12.5 to 13.5 by axis. Of two sites it is on the one that is lowest at a charge of +2, by 0.12 eV in PBEsol. Its other charges were started only there, and on another site its levels may differ.", "The remaining notes are on the crystal's structure and ground state.", "The ground state's two gaps alone don't show whether spin–orbit coupling has inverted the bands.", "Without spin–orbit coupling, a narrow gap in r²SCAN+rVV10 of a compound of Sb, Te, Hg or Tl can be too wide as well as too narrow.", "With spin–orbit coupling a gap in r²SCAN+rVV10 is usually too narrow, unless the bands are inverted, so it needn't be nearer the real one than the gap without."], "caution": "Some of these results are doubtful; see the notes after them.", "values": {"host_band_gap_eV": 1.06, "stable_charges": [2, 0], "transition_levels": [{"charges": "+2/0", "above_valence_band_eV": 0.63, "below_conduction_band_eV": 0.43}]}, "structure": {"cell": {"a": 13.802, "b": 7.971, "c": 7.563}, "sites": [["Hg", "4a", 0, 0.1668, 0], ["Cd", "8b", 0.1669, 0.3333, 0.4988], ["Te", "4a", 0, 0.167, 0.374], ["Te", "8b", 0.1669, 0.3338, 0.8723]], "relaxed_in": "r²SCAN+rVV10", "starting_structure": "a calculated one from the Open Quantum Materials Database"}, "ground_state": {"method": "r²SCAN+rVV10", "program": "our DFT code", "energy_above_hull_meV_per_atom": 8, "magnetic_order": "none"}, "notes_on_the_results": {"notes": ["VASP then ran HSE06 on six of the defect's structures and on the perfect cell, with the atoms held. Those are the states that were stable in r²SCAN or might become so, and the hybrid hasn't tested any other charge. The valence-band top is the perfect cell's highest level, moved by r²SCAN's step from its k-point to the true top, and the gap of 1.1 eV is HSE06's by our DFT code. These values leave out spin–orbit coupling, which narrows the ground state's gap by 0.25 eV.", "As the Fermi level rises through the gap, the defect's charge goes from +2 to 0. (+2/0) lies 0.63 eV above the valence-band top and 0.43 eV below the conduction-band bottom. It takes more than one electron at once (negative U), and there the charge +1 lies 0.41 eV higher by a hydrogen-like estimate. No negative state was found to be stable in the gap (though the crossing (0/−2) lies only 0.13 eV inside the conduction band).", "Counting from the valence-band top, the study from r²SCAN+rVV10's energies, in the same gap, has (+2/0) at 0.33 eV; (0/−2) at 0.97 eV.", "At a charge of +2, its 2 nearest Cd (at first 2.82 Å away) move about 0.65 Å outwards, and its 2 nearest Hg (at first 2.83 Å away) move about 0.7 Å outwards. At a charge of 0, one Hg atom nearby moves 2.2 Å, into the empty site, and then has 1 Cd at 2.98 Å, 1 Hg at 3.30 Å and 1 Te at 3.48 Å.", "At a charge of 0 it has in effect become Hg on Te's site beside a vacancy of Hg. No barrier to that change was calculated, so a plain vacancy may persist, with other levels. Only the nearest neighbours are listed, so longer bonds may be left out.", "Another form of this crystal is 4 meV per atom lower, so this one may be unstable to a distortion that this supercell can't hold."]}, "run_times": {"this_property": ["Our DFT code, r²SCAN single point, 2 runs (12 atoms): 16 s (3×3×3 k-mesh) and 32 s (90 k-points) on 4 vCPUs (AMD EPYC).", "Our DFT code, r²SCAN single point with band energies (12 atoms, 60 k-points, bands at 70 k-points): 29 s on 16 vCPUs (AMD EPYC).", "Our DFT code, r²SCAN single point with band energies (12 atoms, 60 k-points, bands at 4 k-points): 26 s on 4 vCPUs (AMD EPYC).", "Our DFT code, HSE06 single point (12 atoms, 36 k-points): 2.9 min on 16 vCPUs (AMD EPYC).", "Our DFT code, r²SCAN single point with band energies (12 atoms, 60 k-points, bands at 4 k-points): 28 s on 4 vCPUs (AMD EPYC).", "Our DFT code, r²SCAN DFPT Γ-point phonons, permittivity and Born charges with their ground state (12 atoms, 90 k-points, further k-points of its own for the field's response): 3.2 min on 16 vCPUs (AMD EPYC).", "pydefect, finite-size charge corrections, 36 runs: 2 to 3 s each on 4 vCPUs, summing to 78 s.", "Its runs, timed or not, include those on the perfect crystal, and the semilocal search for the defect's structures."]}}